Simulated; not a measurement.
{"formula": "CsLiAg2Cl4", "space_group": "I-42m", "property": "band gap", "method": {"name": "HSE06, without phonons or spin–orbit coupling, but for the values that name the coupling", "program": "dft", "known_error": "In our tests on 80 compounds of Cu or Ag, HSE06 missed the measured gap by 0.35 eV on average, and was usually too narrow."}, "notes": ["Coordinates of k are in the reciprocal axes of the conventional cell."], "values": {"band_gap_eV": 3.2, "gap_type": "indirect", "valence_top_at": "zone-boundary point k = (0, 0, 1)", "conduction_bottom_at": "Γ", "least_direct_gap_eV": 3.77, "least_direct_gap_at": "Γ", "band_gap_with_spin_orbit_eV": 3.18}, "structure": {"cell": {"a": 6.934, "c": 8.631}, "sites": [["Cs", "2a", 0, 0, 0], ["Li", "2b", 0, 0, 0.5], ["Ag", "4d", 0, 0.5, 0.25], ["Cl", "8i", 0.1921, 0.1921, 0.3398]], "relaxed_in": "r²SCAN+rVV10", "starting_structure": "a calculated one from the Alexandria database"}, "ground_state": {"method": "r²SCAN+rVV10", "program": "dft", "energy_above_hull_meV_per_atom": 53, "band_gap_eV": 2.2, "magnetic_order": "none"}, "notes_on_the_results": {"notes": ["The gap with spin–orbit coupling is HSE06's, less the 0.02 eV that the coupling takes from the gap in r²SCAN on this structure."]}, "run_times": {"this_property": ["HSE06 single point with band energies (8 atoms, 75 k-points, bands at 3 k-points): 21 s on 16 vCPUs (Intel Xeon).", "r²SCAN single point, 2 runs (8 atoms): 8 s (75 k-points) and 13 s (192 k-points) on 4 vCPUs (Intel Xeon).", "r²SCAN single point with band energies, 3 runs (8 atoms, 75 k-points): from 9 s (bands at 12 k-points) to 17 s (bands at 59 k-points) on 4 vCPUs (Intel Xeon), summing to 37 s.", "r²SCAN+SOC single point with band energies (8 atoms, 75 k-points, with a search for the band edges over many further k-points): 11 s on 16 vCPUs (AMD EPYC).", "Together these used 12 vCPU-minutes.", "Of these, the runs added for a study of the band edges with spin–orbit coupling (methods run: r²SCAN, r²SCAN+SOC) used 6.8 vCPU-minutes.", "A calculation may also rest on runs that weren't added for it."]}}